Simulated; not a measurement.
{"film": "amorphous In–Sb oxide (In:Sb = 5:1)", "defect": "an oxygen vacancy", "series": "Oxygen vacancies in amorphous In–Sb oxide (In:Sb = 5:1), from site to site", "method": "Plane-wave PAW DFT in our DFT code, at the one k-point (¼, ¼, ¼) and at the film's own fixed lattice. r²SCAN found the structures, with the middle of a smooth cutoff at 330 eV in the searches and then at 540 eV. HSE06, DD-PBE0 and HISS are single points at those structures, at 510 eV. DD-PBE0 has 1/ε∞ = 0.25 of exact exchange, by the film's calculated ε∞, and HISS is a double range-separated hybrid. An even number of electrons was relaxed without spin, and then tested for a lower magnetic state in r²SCAN, but in the hybrids only at saddles with a narrow gap. \"HSE06, relaxed\" is no single point, but has each structure converged again in HSE06. At each charge DFT relaxed starting structures about the site, and for a full shell that stayed there a learned potential proposed more. The lowest form at the site was taken, which needn't be the lowest in the cell. Where hops were searched, it then settled, step by step, into any lower minimum that it reaches with its electrons kept, either over less than 0.2 eV or, if that minimum is no hop away, by a way no higher than its lowest hop. Values are for the settled form unless they say otherwise. A vacancy lies at that O site of the perfect film which is left over when all O are matched to those by the least movement, so it can move while trapped electrons stay on some of the same metals. An ionised one often settles at another site, and its main level then includes that move. Annealing, which wasn't done, would let an ionised one find lower sites and the glass close up further about it, and so raise its levels. Where no other start held two electrons, some moved metals or an O by 1 to 3 Å to make room for them, and how fast such a form arises is unknown. A formation energy has the Fermi level at the conduction edge, counts O from ½O₂ and H from ½H₂ at rest, and has Kumagai and Oba's correction for a charge's images. A level (q/q′) is the Fermi level at which those charges tie. Levels are counted from the same method's conduction edge in the perfect cell, with its atoms at rest, so a negative one is in the gap and a positive one in the band. That edge is at Γ, from a 2×2×2 mesh. Electrons that spread over more than a quarter of the atoms are the band's, and give no value. Atoms' shares and charges, lengths and harmonic wavenumbers are r²SCAN's. A free energy adds the ideal gas and three modes for each atom that comes or goes, and no other change in the film's vibrations or edges. To see whether the glass itself had relaxed, each full shell's form was undone, with any missing O put back in the best of up to 25 holes. A form one hop away wasn't, and may include such a gain. It's the end of one of the lowest few hops, and others may end lower. A metal counts as bonded to O and to H within 2.65 and 2.45 Å for In and 2.55 and 2.25 Å for Sb. A bond to O is broken or made if it passes that by 0.15 Å on both sides. Coordinates are in Å from the O, the vacant site, the H or the middle of two H.", "film's_making": "The film is modelled by 6 cubic and periodic cells of 160 atoms, with no surface and no hydrogen of their own. They're fully oxidised (In at +3, Sb at +5), so no cation dopes them, and they have no carriers. A learned potential cooled each from a melt, at 30 K/ps from 1,900 to 700 K, at no pressure. Its cations began mixed at random, and cells so small can't show whether they would separate. 4 more of this film's cells were dropped for an O–O bond. r²SCAN relaxed the cells to zero pressure, though a cube keeps a shear stress, mostly of 1 to 2 GPa, and aged them: it put a vacancy (neutral, and +2) or a proton at each O, or a hydride beside each metal atom, relaxed, undid that and relaxed again, and kept forms that were over 0.04 eV lower with no O–O or metal–metal bond. A wider search can still find lower ones. A sputtered or ALD film isn't made so, and its structure may differ.", "known_errors": "A random sample of defects was repeated, across some tens of amorphous oxides of In or Sn with various other cations. At the same structures, 34 r²SCAN levels differed in VASP by 0.03 eV, and 70 formation energies by 0.05 (root mean squares; 2 and 4% of the gap). From each method's conduction edge, 136 levels lay on average 0.53 eV higher in r²SCAN than in the RPA with G₀W₀'s edge, and 0.38 higher in HSE06 (20 and 14% of G₀W₀'s gap). DD-PBE0's and HISS's differed from the RPA's by 2 and 4% of it (root mean squares), though their gaps are 19 and 23% wider. None of those was a one-electron level, or that of a hydroxyl's own search. The following tests are of the same methods in amorphous In–Ga–Zn oxides, and not in this film. At 34 sites r²SCAN's search was repeated with twice the effort and another seed. Of their 60 forms, 49 kept their energy within 0.05 eV. Seven came out lower, by up to 0.4 eV (about 30% of r²SCAN's gap), and four higher, by up to 0.75. Forms in five compositions were relaxed again in cells eight times as large, in r²SCAN at the lower cutoff and with no new search. Some bare vacancies then gave their electrons to the band, and fell by 0.4 to 1.5 eV (30% of r²SCAN's gap or more), so the small cell can hold forms that a film wouldn't. They were all three neutral ones whose filled level lay within 0.3 eV of the conduction edge, three of 13 from there to 0.7, and seven of nine at +1 within 0.6, but none of 13 deeper forms. With electrons kept at the defect, 39 levels moved by 0.05 eV (root mean square; 4% of that gap), and 81 formation energies by 0.06, but 20 others, in which more than five atoms move over 0.5 Å, by 0.18 (15%). Where the ionised vacancy barely stays at its site, how far it settles depends on the search. ", "lab_check": "Nothing that this method gives for defects in this film has been checked against measurements. Against six measured amorphous oxides with Sn or Mg, HSE06's gaps were on average 31% too narrow, and HISS's and DD-PBE0's 12 and 15% off (root mean squares). What follows is of the same method in oxides of In, Ga and Zn alone. We found no measured thermodynamic level or formation energy of this defect in an amorphous film, so those and their trends with composition are unchecked. In crystalline ZnO, each method makes the vacancy deep, with no stable +1 charge, as is observed. Its filled level's depth there was 32% (1.0 eV) less than its absorption peak's energy in HSE06, which misses our bar of 0.8 eV, and 9 to 11% less in DD-PBE0 and HISS. With no bar set, 53 neutral vacancies' filled levels in amorphous InGaZnO₄ were compared with the mean optical depths of states in two sorts of transistor, which were put down to vacancies only by comparison with DFT. On average HSE06's were 17 and 31% too shallow, DD-PBE0's 36 and 13% too deep, and HISS's within 15%. HSE06's gap of amorphous InGaZnO₄ is 21% under measured ones, and DD-PBE0's and HISS's are 8 to 9% over.", "cell": {"atoms": "In50 Sb10 O100", "side_Å": 12.83, "film's_density_g/cm³": 6.74}, "site": "cell 2, site 60 (In4), an O that was chosen at random, apart from its cell's others", "that_O_in_the_perfect_film": {"its_metals_(and_how_many_O_each_has)": "In at 2.11 Å (5 O), In at 2.14 Å (6 O), In at 2.23 Å (6 O), In at 2.38 Å (7 O)", "Bader_charge_e": -1.29, "electron's_potential_energy_over_the_mean_at_O_eV": 0.38, "atoms_within_3.5_Å_xyz": "O 0.00 0.00 0.00; In 0.44 -1.30 -1.61; In 0.74 -0.19 2.00; In 1.30 1.68 -0.67; In -1.92 1.28 0.59; O 1.80 1.55 1.34; O -0.64 2.63 -0.65; O 2.42 -0.03 -1.46; O -2.70 -0.79 0.60; O -0.89 1.24 2.53; O -2.36 0.71 -1.66; O 0.51 1.26 -2.64; O -0.10 -2.23 2.08; O -1.47 -2.49 -1.46; O 1.78 -2.67 -0.66; O 2.51 -1.38 1.83; Sb -1.25 2.11 -2.45"}, "cell's_gap_eV": {"r²SCAN": 1.15, "HSE06": 2.13, "DD-PBE0": 2.82, "HISS": 3.11, "HSE06, relaxed": 2.22}, "calculated_static_permittivity_in_the_correction": 16.4, "charges": [{"charge": "+2", "starting_structures": "28, of which 4 went to another place or bonding", "has_settled_at_another_O_site": {"its_metals_(and_how_many_O_each_has)": "Sb at 1.97 Å (6 O), In at 2.16 Å (6 O), In at 2.23 Å (7 O)", "Bader_charge_e": -1.25, "electron's_potential_energy_over_the_mean_at_O_eV": 0.11}, "from_the_chosen_site_Å": 2.78, "film's_change": {"furthest_move": "O by 2.44 Å", "move_over_0.5_Å": "9 O, 1 Sb and 2 In", "bonds_broken": "5 In–O and 1 Sb–O", "bonds_made": "6 In–O and 1 Sb–O"}, "atoms_within_3.5_Å_xyz": "O 0.67 -0.61 -1.66; In 2.03 -0.90 -0.09; O 0.47 -2.29 0.66; In -1.46 -1.50 1.39; O -0.11 1.53 2.03; O -2.46 0.27 0.82; Sb -0.97 -1.47 -2.11; O -1.99 0.22 -1.92; O -2.14 -2.17 -0.79; O 2.32 -0.83 1.96; In -2.06 2.23 1.43; O 3.26 0.77 -0.24; O 1.02 2.06 -2.46", "formation_energy_eV": {"r²SCAN": 1.68, "HSE06": 1.85, "DD-PBE0": 2.47, "HISS": 2.98, "HSE06, relaxed": 1.96}, "of_which_the_images'_correction_in_r²SCAN_eV": 0.34, "a_lower_form_one_hop_away": {"hop": "the vacancy moves", "barrier_in_r²SCAN_eV": 1.12, "formation_energy_eV": {"r²SCAN": 1.17, "HSE06": 1.19, "DD-PBE0": 1.82, "HISS": 2.18, "HSE06, relaxed": 1.31}}, "formation_energy_at_the_chosen_site,_before_it_settles_eV": {"r²SCAN": 2.16, "HSE06": 2.26, "DD-PBE0": 2.88, "HISS": 3.35, "HSE06, relaxed": 2.34}}, {"charge": "+1", "starting_structures": "3, of which 1 gave electrons to the conduction band", "trapped_electrons": {"of_the_highest_filled_level": "In with 4 O has 23% (and gains 0.43 e), In with 5 O has 4% (and gains 0.12 e)", "closest_of_those_metals": "In–In at 3.39 Å, against 5.41 in the perfect film"}, "film's_change": {"furthest_move": "In by 2.30 Å", "move_over_0.5_Å": "5 In, 6 O and 1 Sb", "bonds_broken": "7 In–O", "bonds_made": "7 In–O"}, "trapped_electrons'_Kohn–Sham_level_eV": {"r²SCAN": -0.25, "HSE06": -0.67, "DD-PBE0": -1.3, "HISS": -1.17, "HSE06, relaxed": -0.75}, "formation_energy_eV": {"r²SCAN": 4.57, "HSE06": 4.33, "DD-PBE0": 4.66, "HISS": 4.92, "HSE06, relaxed": 4.37}, "of_which_the_images'_correction_in_r²SCAN_eV": 0.05}, {"charge": "0", "starting_structures": "72, of which 48 gave electrons to the conduction band and 9 went to another place or bonding", "trapped_electrons": {"of_the_highest_filled_level": "In with 3 O has 24% (and gains 0.82 e), In with 5 O has 8% (and gains 0.24 e)", "closest_of_those_metals": "In–In at 3.02 Å, against 5.41 in the perfect film"}, "film's_change": {"furthest_move": "In by 2.53 Å", "move_over_0.5_Å": "5 In, 6 O and 1 Sb", "bonds_broken": "7 In–O", "bonds_made": "6 In–O"}, "atoms_within_3.5_Å_xyz": "In -1.01 -0.94 -0.34; In 0.70 -0.18 2.03; O -0.86 1.92 -0.66; In 1.28 1.78 -0.76; O 1.71 1.53 1.25; O -2.46 -0.83 1.15; O 2.47 0.14 -1.41; In 1.23 -1.37 -2.32; O -2.17 -0.16 -2.04; O 0.52 1.30 -2.69; O -0.79 1.38 2.64; O -0.11 -2.27 2.11; In -1.99 2.16 1.06; O 1.82 -2.53 -0.70; Sb -1.43 1.49 -2.56; O -1.47 -2.72 -1.35; O 2.50 -1.34 1.85", "trapped_electrons'_Kohn–Sham_level_eV": {"r²SCAN": -0.32, "HSE06": -0.79, "DD-PBE0": -1.43, "HISS": -1.27, "HSE06, relaxed": -0.84}, "formation_energy_eV": {"r²SCAN": 4.57, "HSE06": 4.16, "DD-PBE0": 4.18, "HISS": 4.43, "HSE06, relaxed": 4.15}}], "level_(+2/0)_from_the_conduction_edge_eV": {"r²SCAN": 1.44, "HSE06": 1.15, "DD-PBE0": 0.86, "HISS": 0.73, "HSE06, relaxed": 1.09}, "stable_charge_at_the_conduction_edge,_before_any_hop": {"r²SCAN": "+2", "HSE06": "+2", "DD-PBE0": "+2", "HISS": "+2", "HSE06, relaxed": "+2"}, "those_methods_agree_on_it": true, "levels_with_every_charge_at_the_chosen_site_eV": {"(+2/0)": {"r²SCAN": 1.2, "HSE06": 0.95, "DD-PBE0": 0.65, "HISS": 0.54, "HSE06, relaxed": 0.9}, "(+2/+1)": {"r²SCAN": 2.4, "HSE06": 2.07, "DD-PBE0": 1.78, "HISS": 1.58, "HSE06, relaxed": 2.03}, "(+1/0)": {"r²SCAN": 0.0, "HSE06": -0.17, "DD-PBE0": -0.48, "HISS": -0.49, "HSE06, relaxed": -0.23}}, "correlation_energy_U_there,_the_second_electron's_level_less_the_first's_eV": {"r²SCAN": -2.41, "HSE06": -2.24, "DD-PBE0": -2.25, "HISS": -2.06, "HSE06, relaxed": -2.26}, "notes": ["At charge +2, the film doesn't go back once the defect is undone, but in r²SCAN stays 0.09 eV over where it began.", "At charge +1, in r²SCAN, the highest filled level lies over the conduction edge or within 0.6 eV of it, so in a larger cell the band may take its electrons.", "At charge 0, the first starts gave no form, so further ones moved metals or an O by 1 to 3 Å, and how fast this one arises is unknown.", "At charge 0, a start in which the vacancy went to another site lay 2.4 eV lower in the search.", "At charge 0, the film doesn't go back once the defect is undone, but in r²SCAN stays 0.10 eV over where it began."], "note_on_the_runs": "A run of rough relaxations has up to four, with the time of all and the steps of the longest.", "run_times": ["rough r²SCAN relaxations of a search, in our DFT code, 66 runs (159 to 160 atoms): 55 to 2,835 s each on 4 vCPUs (AMD EPYC, AMD EPYC 9755, Intel Xeon).", "relaxations with a learned potential, and not DFT, 2 runs (159 atoms): 6 to 8 s each on one shared H100.", "r²SCAN relaxation and single point, in our DFT code, 7 runs (159 to 160 atoms): 145 to 567 s each on 8 vCPUs (AMD EPYC, AMD EPYC 9755, Intel Xeon).", "single points in HSE06, DD-PBE0, HISS, with the search for lower states, in our DFT code, 4 runs (159 atoms): 36 to 136 s each on one H100.", "HSE06 relaxation and single point, in our DFT code, 4 runs (159 atoms): 20 to 54 s each on one H100.", "the molecule O₂ in each method, in our DFT code (2 atoms): 82 s on one H200.", "r²SCAN force constants by finite differences, in our DFT code (160 atoms): 133 s on 8 vCPUs (AMD EPYC).", "single points in HSE06, DD-PBE0, HISS, with the search for lower states, in our DFT code (160 atoms): 982 s on 16 vCPUs (Intel Xeon).", "HSE06 relaxation and single point, in our DFT code (160 atoms): 484 s on 16 vCPUs (AMD EPYC).", "single points in r²SCAN, HSE06, DD-PBE0, HISS, with the search for lower states, in our DFT code (160 atoms): 3,485 s on 32 vCPUs (Intel Xeon).", "single points in HSE06, with the search for lower states, in our DFT code (160 atoms): 36 s on one H100."]}